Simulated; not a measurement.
{"formula": "BaAg9Zn3", "space_group": "C2/m", "property": "optical response and colour of a metal", "method": {"name": "r²SCAN", "program": "dft", "known_error": "In our tests on 21 metals, its reflectance near 633 nm missed the measured one by 4 percentage points in the median, but by 19 to 28 in copper, TiN and AuAl₂, and in an earlier test by 38 in VN."}, "notes": ["The spectrum is that of independent particles, without local fields or spin–orbit coupling. The free electrons' damping isn't calculated, but taken as 0.1 eV. The transitions between bands are smeared by 0.1 eV, and their lifetimes, which would smooth peaks and dips, are left out.", "A reflectance is a flat surface's at normal incidence, and the colour is that of its mirror reflection in daylight. They and ε are means over polarisations. The film is free-standing and has that mean ε, and the sunlight is AM1.5G. The sphere is far smaller than the wavelength, and a value for a range is a mean over photon energy.", "r²SCAN puts the filled d bands of Ag too high, so any transitions from them begin too low, in a true metal by some tenths of an eV.", "The lowest plasmon is taken as the first energy at which ε₁ rises through zero with an ε₂ under 2, or under 5 if that zero is sharp. The strongest peak of energy loss can lie far higher."], "structure": {"cell": {"a": 5.325, "b": 13.881, "c": 6.986, "beta": 108.92}, "sites": [["Ba", "2a", 0, 0, 0], ["Ag", "2c", 0, 0, 0.5], ["Ag", "8j", 0.0951, 0.383, 0.2287], ["Ag", "8j", 0.1484, 0.1801, 0.3479], ["Zn", "2d", 0, 0.5, 0.5], ["Zn", "4e", 0.25, 0.25, 0]], "relaxed_in": "r²SCAN", "starting_structure": "a calculated one from the Alexandria database"}, "values": {"unscreened_plasma_energy_of_free_electrons_eV": 5.31, "least_unscreened_plasma_energy_over_polarisations_eV": 5.1, "polarisation_of_plasmon_and_onset": "none, as they are those of the mean ε", "lowest_plasmon_eV": 7.45, "interband_onset_eV": null, "reflectance_percent": {"450 nm": 73, "550 nm": 78, "633 nm": 80, "650 nm": 80}, "permittivity_at_633_nm": {"ε1": -18, "ε2": 11}, "interband_ε2": {"0.5 eV": 103, "0.75 eV": 54, "1 eV": 41, "1.25 eV": 33, "1.5 eV": 21, "2 eV": 10, "3 eV": 3.7, "5 eV": 4.7}, "plasmonic_quality_−ε1/ε2_at_633_nm": 1.6, "colour_CIELAB": {"L*": 91, "a*": 0, "b*": 4, "C*": 4}, "sunlight_absorbed_by_an_opaque_piece_percent": 22, "daylight_through_a_10_nm_film_percent": 35, "width_of_hyperbolic_range_eV": 0.0, "absorption_of_a_small_sphere_in_water_um2_per_um3": {"400 to 700 nm": 24, "700 to 1350 nm": 2.8}, "mean_interband_ε2_from_800_to_2500_nm": 45}, "ground_state": {"method": "r²SCAN", "program": "dft", "energy_above_hull_meV_per_atom": 17, "magnetic_order": "none"}, "notes_on_the_results": {"notes": ["The free electrons' plasma energy is 5.31 eV (5.6 at 3° from c, 5.2 nearly perpendicular to the bc plane and 5.1 along b). The mean ε₁ first rises through zero at 4.04 eV, but with an ε₂ of 3.9 that is too damped to count as a plasmon. With such a loss a zero counts only if its width is under a fifth of its energy, and this one's width is more than that energy. The lowest zero that is sharp, or has little loss, is the plasmon at 7.45 eV.", "Up to 8 eV, the mean ε₂ of the transitions between bands has a local peak of 5.1 at 4.6 eV. It is already over 1 at 0.3 eV, the lowest energy that is looked at, so no onset is given. A clear window, in which it stays under 1 just above the plasmon, is looked for only where the plasmon lies under 5 eV.", "At 633 nm, depending on the polarisation, the reflectance runs from 78 to 83%, a contrast of 5 points.", "Between 0.5 and 5 eV, a small sphere of it in water absorbs with its most prominent peak at 3.45 eV, where its cross-section for each volume is 128 μm² per μm³ and ε is −3.0 + 2.1i for the polarisation that absorbs most. The sphere's plasmon needs ε₁ near −3.5 and a small ε₂.", "From 3.91 eV to 4.77 eV, ε₁ is negative for one polarisation and positive for another, and that is the widest of several such stretches. But to count as hyperbolic it has to be larger in size than ε₂ in both, and no such range is 0.05 eV wide. Within that stretch it comes nearest at 4.47 eV, where ε is −0.62 + 5.4i at 9° from a and 0.51 + 4.5i nearly perpendicular to the ab plane."]}, "run_times": {"this_property": ["r²SCAN single point with independent-particle optics (13 atoms, 240 k-points, 186 bands, k·p interpolation between the k-points): 85 s on 16 vCPUs (AMD EPYC)."]}}